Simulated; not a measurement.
{"formula": "ZrCu4Ag", "space_group": "F-43m", "property": "dilute substitutional solute", "of": {"solute": "Ru"}, "method": {"name": "r²SCAN supercell, relaxed in a fixed cell and corrected for its strain", "program": "dft", "known_error": "In pure non-magnetic metals, plain r²SCAN missed 22 measured heats of solution by 0.13 eV on average and up to 0.5, 32 changes of volume by 0.6 Å³ and up to 3.8, with transition metals' the worst, and 18 bindings with a vacancy by 0.07 eV and up to 0.2, and all three heats at saturation were 0.3 to 0.7 eV too high; no compound was checked."}, "notes": ["One atom of Ru took the place of one of Ag or Cu or Zr in a supercell of 48 atoms that repeats every 9.8 Å, and the atoms were relaxed in the fixed cell. Each of three unlike sites was calculated."], "values": {"replaces": "Ag", "heat_of_solution_from_its_element_eV": -0.5, "chemical_potential_of_the_replaced_atom_for_that_heat_from_its_element_eV": -0.14, "heat_of_solution_at_saturation_eV": 0.12, "change_of_volume_Å3_per_solute_atom": -3.0}, "structure": {"cell": {"a": 6.935}, "sites": [["Zr", "4a", 0, 0, 0], ["Cu", "16e", 0.6244, 0.6244, 0.6244], ["Ag", "4c", 0.25, 0.25, 0.25]], "relaxed_in": "r²SCAN", "starting_structure": "a calculated one from the Materials Project"}, "ground_state": {"method": "r²SCAN", "program": "dft", "energy_above_hull_meV_per_atom": 0, "magnetic_order": "none"}, "notes_on_the_results": {"notes": ["Its heat of solution on Ag is −0.50 eV, counted from hcp Ru (space group P6_3/mmc), so dissolving it gives off heat. That is for the growth of the host that favours the solute most, with a chemical potential, counted from the element at 0 K, of −0.14 eV for Ag, in equilibrium with elemental Cu and solid Zr₁₄Cu₅₁ from the Materials Project. The heat would be 0.18 eV on Cu and 2.06 eV on Zr, in the growth that favours each. So those differences needn't be site preferences. The Ru prefers the site of Ag to that of Cu by 0.85 eV where the host is grown poorest in Ag, the site of Ag to that of Cu by 0.54 eV where it is poorest in Cu, and the site of Ag to that of Cu by 0.71 eV where it is poorest in Zr. At saturation the heat on Ag is 0.12 eV, with chemical potentials, counted from the elements at 0 K, of −0.48 eV for Ru and 0.00 eV for Ag, in equilibrium with elemental Cu and solid ZrRu from the Materials Project. The higher the heat at saturation, the less dissolves.", "With the Ru on Ag, relaxing moves the nearest atoms: 12 Cu by under 0.01 Å; 4 Zr by 0.13 Å inwards. The Ru stays on the site, and as nearest neighbours has 4 Zr at 2.87 Å and 12 Cu at 2.87 Å. By the cell's stress and the host's bulk modulus, each atom of Ru would shrink the crystal by 3.0 Å³, or 22% of a mean atom's volume. The Ru has next to no moment.", "On Cu the Ru would change the volume by +3.9 Å³, has next to no moment, and has 6 Cu at 2.48 to 2.51 Å, 3 Zr at 2.81 Å and 3 Ag at 2.93 Å. On Zr it would change the volume by −5.1 Å³, has a moment of 1.88 μB, and has 12 Cu at 2.84 Å and 4 Ag at 2.98 Å.", "No site between the atoms was calculated. Each cell was relaxed again after the Ru had been pushed 0.3 Å off its place, so that no symmetry could hold it. That gained no more than 0.02 eV. A lower form may still have been missed. Zero-point motion and the entropy of vibrations are left out."]}, "run_times": {"this_property": ["Choice of a supercell: 3 s on 16 vCPUs (AMD EPYC).", "r²SCAN single point (6 atoms, 12×12×12 k-mesh): 15 s on 4 vCPUs (Intel Xeon 6975P-C).", "r²SCAN single point, 2 runs (6 atoms, 12×12×12 k-mesh): 16 s each on 4 vCPUs (AMD EPYC).", "r²SCAN single point, 6 runs (48 atoms): from 29 s (3×3×3 k-mesh, spin-polarised) to 1.9 min (6×6×6 k-mesh, spin-polarised) on 16 vCPUs (AMD EPYC), summing to 5.7 min.", "r²SCAN relaxation in a fixed cell, 10 runs (48 atoms, 3×3×3 k-mesh): from 16 s (4 steps) to 2.5 min (spin-polarised, 4 steps) on 16 vCPUs (AMD EPYC), summing to 8.2 min.", "Together these used 3.8 vCPU-hours.", "Its runs, timed or not, include those on the perfect crystal, but not any shared ones behind its elements' energies and its competing phases."]}}